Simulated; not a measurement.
{"formula": "AgBi2Se3Cl", "space_group": "P2_1/m", "property": "point defect", "of": {"defect": "Se vacancy", "site": ["Se", "2e", 0.69, 0.25, 0.5884]}, "method": {"name": "HSE06 supercell at one k-point, with the atoms held where r²SCAN+rVV10 left them after a search in PBEsol, and corrected for its size", "program": "VASP 6.6.1, with our DFT code for the band gap and the permittivities, and pydefect 0.10.1 for the correction", "known_error": "Seven anion vacancies' levels were 0.5 eV from measured ones on average."}, "notes": ["Only the nearest neighbours are listed, so longer bonds may be left out.", "The remaining notes are on the crystal's structure and ground state.", "r²SCAN+rVV10 puts Cu's and Ag's filled d levels too high, so such a compound's gap is typically 0.6 to 1.1 eV too narrow, and can close.", "With spin–orbit coupling a gap in r²SCAN+rVV10 is usually too narrow, so it needn't be nearer the real one than the gap without."], "caution": "Some of these results are doubtful; see the notes after them.", "structure": {"cell": {"a": 8.025, "b": 4.105, "c": 11.145, "beta": 104.13}, "sites": [["Ag", "2e", 0.0488, 0.25, 0.4136], ["Bi", "2e", 0.1912, 0.25, 0.9329], ["Bi", "2e", 0.5334, 0.25, 0.3425], ["Se", "2e", 0.0458, 0.25, 0.151], ["Se", "2e", 0.2024, 0.25, 0.6649], ["Se", "2e", 0.69, 0.25, 0.5884], ["Cl", "2e", 0.5948, 0.25, 0.9021]], "relaxed_in": "r²SCAN+rVV10", "starting_structure": "a measured one from the Crystallography Open Database"}, "values": {"host_band_gap_eV": 1.1, "stable_charges": [2, 0], "further_charges_may_be_stable": true, "transition_levels": [{"charges": "+2/0", "above_valence_band_eV": 0.69, "below_conduction_band_eV": 0.41}]}, "ground_state": {"method": "r²SCAN+rVV10", "program": "our DFT code", "energy_above_hull_meV_per_atom": 0, "magnetic_order": "none"}, "notes_on_the_results": {"notes": ["Charges from +2 to 0 were calculated, in a supercell of 56 atoms whose images lie 11.5 Å apart. There, at one mean-value k-point, away from Γ, VASP relaxed ten defect structures with PBEsol, and then, with r²SCAN+rVV10, the best at each charge that the defect held. A relaxation stops, often at its first step in the second functional, once it is predicted to gain under 4 meV more in the first or 8 meV in the second, and that gain is counted. One that runs out of steps may have up to 50 meV left. The size correction (after Kumagai and Oba) uses a static permittivity of 21 to 115 by axis. Of three sites it is on the one that is lowest at a charge of +2, by 0.00 and 0.50 eV in PBEsol. Its other charges were started only there, and on another site its levels may differ.", "VASP then ran HSE06 on three of the defect's structures and on the perfect cell, with the atoms held. Those are the states that were stable in r²SCAN or might become so, and the hybrid hasn't tested any other charge. The valence-band top is the perfect cell's highest level, moved by r²SCAN's step from its k-point to the true top, and the gap of 1.1 eV is HSE06's by our DFT code. These values leave out spin–orbit coupling, which narrows the ground state's gap by 0.23 eV.", "As the Fermi level rises through the gap, the defect's charge goes from +2 to 0. (+2/0) lies 0.69 eV above the valence-band top and 0.41 eV below the conduction-band bottom. It takes more than one electron at once (negative U), and there the charge +1 lies 0.34 eV higher. No negative state was found to be stable in the gap.", "Counting from the valence-band top, the study from r²SCAN+rVV10's energies, in the same gap, has (+2/0) at 0.62 eV.", "At a charge of +2, its 3 nearest Bi (at first 2.72 to 2.95 Å away) move by 0.1 to 0.5 Å outwards, and its 2 nearest Ag (at first 2.94 Å away) move about 0.05 Å outwards. At a charge of 0, one Ag atom nearby moves 2.1 Å towards the site, and then has 2 Se at 2.74 to 3.07 Å, 2 Bi at 2.88 to 3.13 Å and 1 Ag at 2.91 Å.", "No run was made at a negative charge, since the search stops where PBEsol shows no level of the defect's own for more electrons, so such a state isn't ruled out."]}, "run_times": {"this_property": ["Our DFT code, r²SCAN single point (14 atoms, 30 k-points): 15 s on 4 vCPUs (AMD EPYC).", "Our DFT code, r²SCAN single point (14 atoms, 120 k-points): 10 s on 16 vCPUs (AMD EPYC).", "Our DFT code, r²SCAN single point with band energies, 2 runs (14 atoms, 70 k-points): 16 s (bands at 79 k-points) and 20 s (bands at 134 k-points) on 16 vCPUs (AMD EPYC).", "Our DFT code, r²SCAN single point with band energies, 3 runs (14 atoms, 70 k-points): from 20 s (bands at 5 k-points) to 22 s (bands at 10 k-points) on 4 vCPUs (AMD EPYC), summing to 63 s.", "Our DFT code, HSE06 single point with band energies (14 atoms, 48 k-points, bands at 6 k-points): 5.1 min on 16 vCPUs (AMD EPYC).", "Our DFT code, HSE06 single point (14 atoms, 48 k-points): 3.6 min on 16 vCPUs (AMD EPYC).", "Our DFT code, r²SCAN single point with band energies (14 atoms, 70 k-points, bands at 4 k-points): 19 s on 4 vCPUs (AMD EPYC).", "Our DFT code, r²SCAN DFPT Γ-point phonons, permittivity and Born charges with their ground state (14 atoms, 70 k-points, 270-point k-mesh for the density and further k-points of its own for the field's response): 5.3 min on 16 vCPUs (AMD EPYC).", "Our DFT code, r²SCAN DFPT Γ-point phonons with their ground state (14 atoms, 240 k-points): 2.6 min on 16 vCPUs (AMD EPYC).", "pydefect, finite-size charge corrections, 11 runs: 2 to 3 s each on 4 vCPUs, summing to 23 s.", "Its runs, timed or not, include those on the perfect crystal, and the semilocal search for the defect's structures."]}}